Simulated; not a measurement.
{"formula": "ZrTiBi", "space_group": "Cmcm", "property": "relaxed structure and formation energy", "method": {"name": "r²SCAN", "program": "dft", "known_error": "On compounds other than oxides and halides in our tests, it missed measured formation enthalpies by 0.06 eV per atom and volumes by 1.6% on average. Its competing phases and elements may have used any of our builds. Put on one zero, their energies agreed within 0.13 meV per atom in nine of ten, but about one magnetic run in fifty ended in another state."}, "notes": ["A learned potential took the relaxation's first steps, and DFT finished it. No distortion of lower symmetry was looked for, except any that an order of spins or orbitals brings, so the crystal may be unstable against one.", "The values with spin–orbit coupling rest on a further run, with no atom moved and the spins started along c. All the others leave it out. In our tests on four compounds of Pb, formation energies lay 0.12 eV per atom below measured enthalpies on average without the coupling, and 0.03 below with it.", "The hull is built from a list of measured and predicted phases of these elements, in the same method. Most of those were relaxed by a learned potential and then loosely by DFT, which in a few left the potential's cell as it was.", "In our tests the cohesive energies of 22 transition metals missed by 0.4 eV per atom on average, and a compound carries its elements' errors in proportion.", "Without spin–orbit coupling, which lowers free atoms of Tl, Pb, Bi and Po, the cohesive energy is too high.", "The states at the Fermi level are averaged over about 0.1 eV.", "The formation energy is relative to ω-Zr (lower in r²SCAN than its usual form), ω-Ti (lower in r²SCAN than its usual form) and rhombohedral Bi.", "r²SCAN can give a metal moments that are too large, or that the real one lacks, and can choose the wrong order."], "structure": {"cell": {"a": 3.819, "b": 14.129, "c": 4.785}, "sites": [["Zr", "4c", 0, 0.076, 0.25], ["Ti", "4c", 0, 0.7411, 0.25], ["Bi", "4c", 0, 0.3966, 0.25]], "relaxed_in": "r²SCAN", "before_relaxation": {"source": "a calculated one from the Alexandria database", "space_group": "Cmcm", "cell": {"a": 3.827, "b": 14.149, "c": 4.788}, "sites": [["Zr", "4c", 0, 0.0769, 0.25], ["Ti", "4c", 0, 0.7399, 0.25], ["Bi", "4c", 0, 0.3955, 0.25]]}}, "values": {"formation_energy_eV_per_atom": -0.258, "energy_above_hull_meV_per_atom": 113, "cohesive_energy_eV_per_atom": 4.48, "band_gap_eV": 0.0, "states_at_fermi_level_per_eV_per_atom": 0.52, "unenhanced_sommerfeld_coefficient_mJ_per_K2_per_mol_of_atoms": 1.23, "density_g_per_cm3": 8.95, "volume_Å3_per_atom": 21.52, "magnetic_order": "ferromagnetic", "kind_of_order_is_decided_in_this_method": true, "net_moment_μB_per_formula_unit": 0.94, "formation_energy_with_spin_orbit_eV_per_atom": -0.223, "band_gap_with_spin_orbit_eV": 0.0, "states_at_fermi_level_with_spin_orbit_per_eV_per_atom": 0.54, "dimensions_of_bonding": 3, "is_polar": false, "nearest_neighbours_Å": {"Ti–Bi": 2.91, "Zr–Ti": 3.02}, "neighbours": {"Zr": "4 Ti (2 at 3.02 and 2 at 3.52 Å), 6 Bi (4 at 3.09 and 2 at 3.17 Å) and 2 Zr at 3.21 Å", "Ti": "4 Bi (2 at 2.91 and 2 at 3.08 Å), 4 Zr (2 at 3.02 and 2 at 3.52 Å) and 4 Ti at 3.07 Å", "Bi": "4 Ti (2 at 2.91 and 2 at 3.08 Å) and 6 Zr (4 at 3.09 and 2 at 3.17 Å)"}, "shortest_distances_of_other_pairs_Å": {"Bi–Bi": 3.78}, "lowest_mixture_of_other_formulas": [{"formula": "ZrTi2Bi", "space_group": "Cmcm", "share_of_atoms": 0.667, "formation_energy_eV_per_atom": -0.318, "structure_is_from": "Alexandria"}, {"formula": "ZrBi", "space_group": "Cmcm", "share_of_atoms": 0.333, "formation_energy_eV_per_atom": -0.477, "structure_is_from": "the Materials Project"}], "energy_above_that_mixture_meV_per_atom": 113}, "notes_on_the_results": {"notes": ["Another structure of this formula, one built by analogy with a form of ZrTiAs, in space group I4/mmm, lies 103 meV per atom below the crystal. That structure has a formation energy of −0.361 eV per atom and 21.9 Å³ per atom, and is listed with 6 atoms in its primitive cell. On its own mesh of k-points, that structure's gap is zero in r²SCAN (a full calculation may find another magnetic order, and a gap that differs by about 1 eV)."]}, "run_times": {"relaxation_and_ground_state": ["The learned potential PET-MAD, first guess at the structure, which DFT may not use (6 atoms): 13 s on 4 vCPUs (AMD EPYC).", "r²SCAN single point, 9 runs: from 5 s (6 atoms, 240 k-points, light settings) to 15 s (12 atoms, 120 k-points, spin-polarised, light settings) on 4 vCPUs (AMD EPYC), summing to 85 s.", "r²SCAN single point, 10 runs (spin-polarised): from 6 s (12 atoms, 120 k-points, light settings) to 39 s (12 atoms, 480 k-points) on 16 vCPUs (AMD EPYC), summing to 2.7 min.", "r²SCAN relaxation, 4 runs (spin-polarised): from 12 s (12 atoms, 144 k-points, 5 steps) to 20 s (12 atoms, 144 k-points, 7 steps) on 16 vCPUs (AMD EPYC), summing to 66 s.", "r²SCAN single point with band energies (6 atoms, 960 k-points, bands at 284 k-points, spin-polarised): 17 s on 16 vCPUs (AMD EPYC).", "r²SCAN single point with density of states (6 atoms, 162 k-points, 1,296-point k-mesh for the density of states, spin-polarised): 10 s on 16 vCPUs (Intel Xeon).", "r²SCAN+SOC single point with density of states (6 atoms, 162 k-points, 1,296-point k-mesh for the density of states): 20 s on 16 vCPUs (AMD EPYC).", "Together these used 80 vCPU-minutes."]}}